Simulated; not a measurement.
{"formula": "RhPb", "space_group": "P6/mmm", "property": "surface energy and work function", "of": {"face": "(1 0 -1 0)", "termination": "half a plane of RhPb, with Pb at 1.65 Å beneath it as cut"}, "method": {"name": "r²SCAN on a slab", "program": "dft", "known_error": "In our r²SCAN tests, work functions were 0.2 eV too low on average and up to 0.7 (37 faces of 16 crystals), and five elements' mean surface energies within 21% of measurement; compounds' are untested."}, "notes": ["The surface stress is rough: in our test on one face of a metal, it went from 0.8 to 1.9 N/m with the mesh and the thickness.", "The cut leaves half of one plane on each side, and a face that ends in a whole plane can have very different values.", "The cut breaks 15.7 Rh–Pb (2.77 to 2.85 Å), 7.9 Rh–Rh (2.85 Å) and 3.9 Pb–Pb (3.29 Å) bonds per nm², for the two new faces together.", "The slab is bare and stoichiometric. A learned potential (PET-OMat) chose its cut and starting positions, from which r²SCAN relaxed it, with its middle held. A reconstruction may have been missed, and no other thickness was tried.", "The values leave out spin–orbit coupling.", "The remaining notes are on the crystal's structure and ground state.", "A real form can lie above another if it is made at high pressure or temperature. DFT can also misrank two forms, as r²SCAN puts rutile above anatase, and hcp Co above bcc."], "caution": "The crystal's structure or ground state is in some doubt; see the notes after the results.", "values": {"surface_energy_J_per_m2": 1.02, "work_function_eV": 3.97, "tensile_surface_stress_averaged_over_directions_N_per_m": 1.3, "outer_atoms_move_out_from_slab_middle_A": {"Rh": -0.15, "Pb": -0.16}}, "structure": {"cell": {"a": 5.705, "c": 4.458}, "sites": [["Rh", "3f", 0.5, 0, 0], ["Pb", "1a", 0, 0, 0], ["Pb", "2d", "1/3", "2/3", 0.5]], "relaxed_in": "r²SCAN", "starting_structure": "a measured one from the Crystallography Open Database", "slab": {"atoms": 36, "thickness_A": 14.8, "surface_cell": {"a": 5.71, "b": 8.92, "gamma": 90.0}}}, "ground_state": {"method": "r²SCAN", "program": "dft", "energy_above_hull_meV_per_atom": 9, "magnetic_order": "none"}, "notes_on_the_results": {"notes": ["Another cut of this face gives 1.07 J/m², as the mean of its two sides.", "The remaining notes are on the crystal's structure and ground state.", "The crystal lies 9 meV per atom above another structure of this formula, one from our own calculations in space group P-62m."]}, "run_times": {"this_property": ["The learned potential PET-OMat, first guess at the structure, which DFT may not use (6 atoms): 8 s on 4 vCPUs (AMD EPYC).", "The learned potential PET-OMat, screening and relaxations of candidate slabs, 3 runs (at most 112 atoms): from 47 s (1 face) to 3.3 min (12 faces) on 16 vCPUs (AMD EPYC), summing to 5.2 min.", "r²SCAN relaxation in a fixed cell, 6 runs (cell with vacuum): from 13 s (18 atoms, 49 k-points, 4 steps) to 88 s (60 atoms, 21 k-points, 6 steps) on 16 vCPUs (AMD EPYC), summing to 4.5 min.", "r²SCAN single point, 4 runs: from 14 s (6 atoms, 1,500 k-points) to 51 s (6 atoms, 1,820 k-points) on 4 vCPUs (AMD EPYC), summing to 2.3 min.", "r²SCAN single point, 8 runs: from 20 s (12 atoms, 900 k-points) to 3.7 min (30 atoms, 100 k-points, cell with vacuum) on 16 vCPUs, summing to 8.8 min.", "Together these used 5.1 vCPU-hours.", "These runs were for 6 cuts of its faces together."]}}